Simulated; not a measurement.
{"property": "hyperfine couplings of a paramagnetic defect, as ESR and ENDOR would see them", "host": "SiGe, ordered as zinc blende (the real alloy is random)", "formula": "SiGe", "defect": "a vacancy of Ge next to a vacancy of Si", "symbol": "v_Ge–v_Si", "charge": -3, "spin_S": "1/2", "method": "Every coupling is calculated by DFT, and not measured, in the plane-wave PAW program VASP 6.6.1 (a patched build), with the tensors as in Szász, Hornos, Marsman and Gali (Phys. Rev. B 88, 075202). Each is under its method's name: the screened hybrid HSE06; DD-PBE0, an unscreened hybrid with a share of 1/ε∞ = 0.081 of exact exchange (with ε∞ from HSE06 in our DFT code); the meta-GGA r²SCAN; or the GGA PBEsol. With less exact exchange a trapped carrier tends to spread further. The cell has 216 sites, on r²SCAN's lattice from our DFT code, with the Γ point alone, a cutoff of 280 eV and the PAW files Ge_GW and Si_GW. The starting structure and the spin came from an earlier search over sites, shapes and spins, in r²SCAN and HSE06 in our DFT code. That state was first relaxed more tightly in HSE06 in that program. HSE06 relaxed it at that spin, aiming at forces under 0.05 eV/Å. Each method was then made self-consistent at that one structure and spin, from HSE06's orbitals. To show the one k-point's error, which is probably smaller in the hybrids, PBEsol was also run on a 2×2×2 Monkhorst–Pack mesh. It leaves out the frozen core's polarisation at Ge and Si. No quadrupole coupling is given for Ge, as the field gradient there depends too much on the PAW file or on spin–orbit coupling. The calculation is scalar-relativistic, with no spin–orbit coupling, and so has no g shift and no orbital term. It has no vibrations either. Nuclear spins, moments and abundances are from EasySpin's table, after Stone (IAEA INDC(NDS)-0658 and 0650).", "lab_check": "For nuclei other than transition-metal guests' own, the method passed its check against 73 measured couplings of 45 centres: HSE06's median error in a coupling's size was 7%, with 65 within 30%. DD-PBE0's was 7%, r²SCAN's 10% and PBEsol's 19%. HSE06's median error in 16 measured quadrupole couplings' sizes was 8%, and 58 of 71 centres had the point group of their source's model. Signs weren't checked, and many of the measured values were read from abstracts or from others' tables. Another 8 measured centres have no finished calculation.", "known_error": "In tests in HSE06 on a few centres, the largest coupling of the atom with the most spin changed by up to 7% in a cell twice as large (5 centres, in SiC, AlN, Si₃N₄ and HfO₂), by up to 3% with a higher cutoff and finer grids (9 centres), and by under 1% when relaxed further (10). In the first two of those tests, weaker couplings changed by up to 11% and 6%. All of those were at the Γ point. For five more centres in smaller cells of InGaZnO₄, In₂O₃ and ZnO, three of them at a mean-value point, the higher cutoff and finer grids changed none by over 4%. In narrower gaps the spin reaches further, and the errors are larger: for Se⁺ in Si, in PBEsol, 512 sites on a mesh changed the nearest Si's coupling by about 20%, and a weaker one by over a factor of two. Each PAW file was tested on a few small radicals or free ions, against all-electron X2C in PySCF in the same functional, with the coupling's operator by our own code. Each isotope below has VASP's error in a for the worst test with s-like spin, and for the worst with pure p or d spin, whose a comes from polarisation alone, where there was such a test. Those errors are percentages of the all-electron HSE06 value, and a positive one lies on the side away from zero. With p or d spin, much of r²SCAN's and PBEsol's difference from HSE06 in a is this error in the core's treatment, so b and the atoms' spins compare the functionals more fairly. The field gradients weren't tested in that way. Quadrupole couplings of B, Zn, Ga, Ge and In may be somewhat off. Searching 61 defects again, with three times the random moves, found a lower state at 7 of their 183 stable charges (4%).", "definitions": "Couplings are for H = S·A·I, with the state's whole spin S, and include the sign of the isotope's magnetic moment. The isotropic part a is the contact term. The axial part b is half of the dipolar principal value of largest size, so an axial tensor has a + 2b along its axis and a − b across it. At g = 2, 28.0 MHz splits a line by 1 mT. Vzz is the electric field gradient's principal value of largest size, and η is |Vxx − Vyy|/|Vzz|. In the methods other than HSE06, b and Vzz are from the principal values whose axes lie nearest to HSE06's. An atom's spin is the net spin, in electrons, of all the space that is nearer to it than to any other atom, so a vacancy's is shared among its neighbours. The parts by angular momentum are those within its PAW sphere, which misses much of a diffuse orbital and can take in some of a neighbour's. Places are in Å from the defect's middle. They and the axes are in the Cartesian frame of the primitive cell below. A small v is a vacancy.", "notes": ["Another state, with S = 3/2, was relaxed too, and in HSE06 lies 0.17 eV above this one.", "In PBEsol on the mesh a level is partly filled, or a filled one lies above an empty one, so there the state isn't a gapped ground state at this spin."], "structure_in_HSE06": {"in_words": "A 4-fold site of Ge is empty. A 4-fold site of Si is empty. The two empty sites are 2.40 Å apart.", "atoms_as_element_x_y_z_spin": ["Si 1.68 1.68 0.06 -0.01", "Ge -1.88 -1.88 -0.46 0.03", "Si -0.43 2.06 -1.77 0.01", "Si 2.06 -0.43 -1.77 0.01", "Ge 0.47 -1.87 1.95 0.21", "Ge -1.87 0.47 1.95 0.21"]}, "spin_on_all_atoms_by_element": {"HSE06": {"Ge": 0.65, "Si": 0.35}, "DD-PBE0": {"Ge": 0.6, "Si": 0.4}, "r²SCAN": {"Ge": 0.62, "Si": 0.38}, "PBEsol": {"Ge": 0.55, "Si": 0.45}, "PBEsol on the mesh": {"Ge": 0.52, "Si": 0.48}}, "isotopes": {"⁷³Ge": {"I": "9/2", "γ/2π_MHz/T": -1.49, "Q_barn": -0.19, "natural_abundance_percent": 7.73, "tests_on_radicals": {"with s-like spin": {"all_electron_a_in_HSE06_MHz": -209, "VASP's_error_percent": {"HSE06": 1, "r²SCAN": -2, "PBEsol": 1}}, "with pure p spin": {"all_electron_a_in_HSE06_MHz": -60.2, "VASP's_error_percent": {"HSE06": -3, "r²SCAN": -14, "PBEsol": 0}}, "VASP's_error_in_b_in_HSE06_percent": 1}}, "²⁹Si": {"I": "1/2", "γ/2π_MHz/T": -8.465, "natural_abundance_percent": 4.6832, "tests_on_radicals": {"with s-like spin": {"all_electron_a_in_HSE06_MHz": -416, "VASP's_error_percent": {"HSE06": 1, "r²SCAN": -5, "PBEsol": 2}}, "with pure p spin": {"all_electron_a_in_HSE06_MHz": -145, "VASP's_error_percent": {"HSE06": 3, "r²SCAN": -15, "PBEsol": 8}}, "VASP's_error_in_b_in_HSE06_percent": -1}}}, "about_the_shells": "No symmetry was imposed on the runs. The approximate point group has those of the crystal's operations that keep the nearby atoms within 0.07 Å (0.2 Å in a flexible network, if its bonds match), and the main spins and their couplings within 15%, in HSE06 or on a mesh if one was run. Spins and tensors are averaged over it, since the supercell and its k-point often have less symmetry than the defect. Where they split like nuclei by more than that, the group found is too low. A shell is the nuclei of one element that lie about as far from the defect's middle and whose principal values match within about 5% of the largest, by symmetry or by chance. Its values are their mean, and its place, neighbours and axis are those of one of them. Only the defect's own atoms, those with the most spin and the most strongly coupled are given, and none that lies nearly as close to the defect's image in the next cell. The values are for one frozen structure, whose spin can be gathered on fewer atoms than ESR finds. A real centre that hops or tunnels between like distortions shows their average, and one on another of the host's sites may differ.", "approximate_point_group": "Cs", "shells": [{"nucleus": "⁷³Ge", "count": 2, "role": "the one with the most spin in HSE06", "place_Å": "-1.87 0.47 1.95", "neighbours": "3 Si at 2.42 to 2.46 Å", "spin_on_each_atom": {"HSE06": 0.213, "DD-PBE0": 0.172, "r²SCAN": 0.189, "PBEsol": 0.131, "PBEsol on the mesh": 0.111}, "spin_in_its_sphere_in_HSE06": {"s": 0.052, "p": 0.085}, "isotropic_a_MHz": {"HSE06": -192, "DD-PBE0": -155, "r²SCAN": -168, "PBEsol": -118, "PBEsol on the mesh": -96.8}, "axial_b_MHz": {"HSE06": -8.88, "DD-PBE0": -7.06, "r²SCAN": -8.06, "PBEsol": -5.2, "PBEsol on the mesh": -4.38}, "principal_values_in_HSE06_MHz": [-210, -184, -182], "axis_of_b_in_HSE06": "-0.56 0.59 0.58"}, {"nucleus": "²⁹Si", "count": 1, "caution": "Some of these results are doubtful; see the notes after them.", "place_Å": "1.68 1.68 0.06", "from_the_nearest_atom_with_the_most_spin_Å": 4.2, "neighbours": "3 Ge at 2.48 to 2.61 Å and 2 Si at 2.82 Å", "spin_on_each_atom": {"HSE06": -0.012, "DD-PBE0": -0.003, "r²SCAN": -0.006, "PBEsol": 0.007, "PBEsol on the mesh": 0.044}, "spin_in_its_sphere_in_HSE06": {"s": -0.008, "p": -0.003, "d": 0.001}, "isotropic_a_MHz": {"HSE06": 71.6, "DD-PBE0": 39.3, "r²SCAN": 44.2, "PBEsol": 16.5, "PBEsol on the mesh": -199}, "axial_b_MHz": {"HSE06": 0.74, "DD-PBE0": 0.43, "r²SCAN": 0.57, "PBEsol": 0.3, "PBEsol on the mesh": -1.2}, "principal_values_in_HSE06_MHz": [73.1, 71.0, 70.7], "axis_of_b_in_HSE06": "0.71 0.71 -0.01", "notes_on_the_results": {"caution": ["Between the one k-point and the mesh, PBEsol differs by over a third in this shell's largest hyperfine coupling, so every method is rough there."]}}, {"nucleus": "²⁹Si", "count": 2, "place_Å": "1.99 -3.36 0.73", "from_the_nearest_atom_with_the_most_spin_Å": 2.46, "neighbours": "4 Ge at 2.41 to 2.46 Å", "spin_on_each_atom": {"HSE06": 0.059, "DD-PBE0": 0.052, "r²SCAN": 0.055, "PBEsol": 0.042, "PBEsol on the mesh": 0.035}, "spin_in_its_sphere_in_HSE06": {"s": 0.005, "p": 0.017, "d": 0.002}, "isotropic_a_MHz": {"HSE06": -44.2, "DD-PBE0": -36.1, "r²SCAN": -44.4, "PBEsol": -25.9, "PBEsol on the mesh": -28.8}, "axial_b_MHz": {"HSE06": -6.13, "DD-PBE0": -5.29, "r²SCAN": -5.68, "PBEsol": -4.13, "PBEsol on the mesh": -3.12}, "principal_values_in_HSE06_MHz": [-56.5, -39.1, -37.1], "axis_of_b_in_HSE06": "-0.57 0.58 0.58"}, {"nucleus": "⁷³Ge", "count": 1, "caution": "Some of these results are doubtful; see the notes after them.", "place_Å": "-1.88 -1.88 -0.46", "from_the_nearest_atom_with_the_most_spin_Å": 3.37, "neighbours": "3 Si at 2.43 Å", "spin_on_each_atom": {"HSE06": 0.028, "DD-PBE0": 0.018, "r²SCAN": 0.016, "PBEsol": 0.012, "PBEsol on the mesh": 0.021}, "spin_in_its_sphere_in_HSE06": {"s": 0.005, "p": 0.006, "d": 0.003}, "isotropic_a_MHz": {"HSE06": -17.1, "DD-PBE0": -8.07, "r²SCAN": -13.0, "PBEsol": -2.67, "PBEsol on the mesh": -15.2}, "axial_b_MHz": {"HSE06": -0.8, "DD-PBE0": -0.33, "r²SCAN": -0.31, "PBEsol": -0.1, "PBEsol on the mesh": -0.51}, "principal_values_in_HSE06_MHz": [-18.7, -16.3, -16.3], "axis_of_b_in_HSE06": "0.55 0.55 0.62", "notes_on_the_results": {"caution": ["Between the one k-point and the mesh, PBEsol differs by over a third in this shell's largest hyperfine coupling, so every method is rough there."]}}, {"nucleus": "²⁹Si", "count": 2, "place_Å": "-0.74 -3.37 -2.00", "from_the_nearest_atom_with_the_most_spin_Å": 4.4, "neighbours": "4 Ge at 2.41 to 2.43 Å", "spin_on_each_atom": {"HSE06": 0.013, "DD-PBE0": 0.012, "r²SCAN": 0.014, "PBEsol": 0.01, "PBEsol on the mesh": 0.011}, "spin_in_its_sphere_in_HSE06": {"s": 0.001, "p": 0.005}, "isotropic_a_MHz": {"HSE06": -11.2, "DD-PBE0": -8.12, "r²SCAN": -11.9, "PBEsol": -5.89, "PBEsol on the mesh": -7.48}, "axial_b_MHz": {"HSE06": -1.91, "DD-PBE0": -1.73, "r²SCAN": -1.84, "PBEsol": -1.48, "PBEsol on the mesh": -1.29}, "principal_values_in_HSE06_MHz": [-15.0, -9.35, -9.2], "axis_of_b_in_HSE06": "-0.57 0.59 0.57"}, {"nucleus": "⁷³Ge", "count": 2, "place_Å": "-4.81 3.42 2.06", "from_the_nearest_atom_with_the_most_spin_Å": 4.16, "neighbours": "4 Si at 2.40 to 2.42 Å", "spin_on_each_atom": {"HSE06": 0.03, "DD-PBE0": 0.027, "r²SCAN": 0.028, "PBEsol": 0.022, "PBEsol on the mesh": 0.019}, "spin_in_its_sphere_in_HSE06": {"s": 0.003, "p": 0.015, "d": 0.001}, "isotropic_a_MHz": {"HSE06": -11.5, "DD-PBE0": -9.81, "r²SCAN": -11.7, "PBEsol": -9.8, "PBEsol on the mesh": -9.02}, "axial_b_MHz": {"HSE06": -1.74, "DD-PBE0": -1.58, "r²SCAN": -1.68, "PBEsol": -1.26, "PBEsol on the mesh": -0.93}, "principal_values_in_HSE06_MHz": [-15.0, -9.91, -9.62], "axis_of_b_in_HSE06": "-0.58 0.61 0.54"}, {"nucleus": "²⁹Si", "count": 2, "place_Å": "4.83 -6.22 0.70", "from_the_nearest_atom_with_the_most_spin_Å": 6.28, "neighbours": "4 Ge at 2.40 to 2.42 Å", "spin_on_each_atom": {"HSE06": 0.015, "DD-PBE0": 0.015, "r²SCAN": 0.016, "PBEsol": 0.015, "PBEsol on the mesh": 0.011}, "spin_in_its_sphere_in_HSE06": {"s": 0.001, "p": 0.006}, "isotropic_a_MHz": {"HSE06": -8.99, "DD-PBE0": -7.88, "r²SCAN": -11.1, "PBEsol": -8.93, "PBEsol on the mesh": -10.9}, "axial_b_MHz": {"HSE06": -2.04, "DD-PBE0": -1.98, "r²SCAN": -2.06, "PBEsol": -1.97, "PBEsol on the mesh": -0.99}, "principal_values_in_HSE06_MHz": [-13.1, -7.09, -6.82], "axis_of_b_in_HSE06": "0.65 -0.64 -0.40"}, {"nucleus": "⁷³Ge", "count": 2, "caution": "Some of these results are doubtful; see the notes after them.", "place_Å": "-2.05 3.44 4.81", "from_the_nearest_atom_with_the_most_spin_Å": 4.13, "neighbours": "4 Si at 2.40 to 2.42 Å", "spin_on_each_atom": {"HSE06": 0.022, "DD-PBE0": 0.022, "r²SCAN": 0.022, "PBEsol": 0.019, "PBEsol on the mesh": 0.015}, "spin_in_its_sphere_in_HSE06": {"s": 0.003, "p": 0.012}, "isotropic_a_MHz": {"HSE06": -10.2, "DD-PBE0": -10.2, "r²SCAN": -10.9, "PBEsol": -12.1, "PBEsol on the mesh": -7.32}, "axial_b_MHz": {"HSE06": -1.35, "DD-PBE0": -1.3, "r²SCAN": -1.36, "PBEsol": -1.12, "PBEsol on the mesh": -0.82}, "principal_values_in_HSE06_MHz": [-12.9, -8.93, -8.77], "axis_of_b_in_HSE06": "-0.59 0.60 0.54", "notes_on_the_results": {"caution": ["Between the one k-point and the mesh, PBEsol differs by over a third in this shell's largest hyperfine coupling, so every method is rough there."]}}], "agreement_between_methods": {"about": "Each is against HSE06. The overlap is 1 − Σ|s − s′|/Σ(|s| + |s′|) over all atoms, and is 1 where their spins are the same. The counts and the mean are over the shells above that have a principal value of 5 MHz or more in HSE06, and the mean is of the changes' sizes, in the principal value whose axis lies nearest to that of HSE06's largest.", "DD-PBE0": {"overlap_of_the_atoms'_spins": 0.88, "shells_with_the_same_sign_of_a": "8 of 8", "same_strongest_shell": true, "mean_change_in_the_largest_principal_value_percent": 23}, "r²SCAN": {"overlap_of_the_atoms'_spins": 0.91, "shells_with_the_same_sign_of_a": "8 of 8", "same_strongest_shell": true, "mean_change_in_the_largest_principal_value_percent": 13}, "PBEsol": {"overlap_of_the_atoms'_spins": 0.74, "shells_with_the_same_sign_of_a": "8 of 8", "same_strongest_shell": true, "mean_change_in_the_largest_principal_value_percent": 39}}, "host_crystal": {"space_group": "F-43m", "primitive_cell_Å": ["2.7734 -2.7734 0.0000", "-2.7734 0.0000 -2.7734", "2.7734 2.7734 0.0000"], "supercell_matrix": [[3, 6, 3], [3, 0, 3], [3, 0, -3]], "nearest_image_Å": 16.6}, "run_times": ["a rough start in PBEsol or PBEsol+U, an HSE06 relaxation, and the couplings in HSE06 and then in the three other methods, and in PBEsol on a mesh, in VASP (214 atoms): 5,959 s on 32 vCPUs (AMD EPYC).", "a rough start in PBEsol or PBEsol+U and an HSE06 relaxation of the other state, in VASP (214 atoms): 1,792 s on 32 vCPUs (AMD EPYC)."]}